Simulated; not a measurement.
{"formula": "Ti3Pd4Sn", "space_group": "Pmma", "property": "orbital make-up of the electronic states", "method": {"name": "r²SCAN, with Löwdin's projections of the states", "program": "our DFT code", "known_error": "In our tests on 61 crystals, our DFT code and VASP agreed within 0.05 eV on a centre and 1 point on a share nine times in ten, but another choice of orbitals often changes a share by 10 to 60% of itself, and typically moves a centre by 0.1 eV, or by 0.3 for an early metal's d and 0.7 for a metal's p."}, "notes": ["Our DFT code projects the states on free atoms' orbitals, made orthogonal by Löwdin's method, and our own script averages over energy, so counts and shares are approximate.", "A shell's centre is the mean energy of the middle 80% of its filled states, over all its element's atoms, and its marks are the means around their 10% and 90% points. Its count includes its share of the bonds, so a formally empty shell has one too.", "Energies are from the Fermi level, and states are counted down to −12 eV, or −17 for Ti 3d, Sn 5s and Sn 5p. A shell may have gaps between its marks, so its centre is a mean and needn't be a level. Weight in a distant band can pull a mark far out, and the centre too.", "Densities of states are of both spins, and are converged to about 5%, except beside narrow peaks and in dips. Those at the Fermi level are averaged over about 0.1 eV, so beside a steep edge they take in its tail.", "The rest of the states lies in shells that aren't named, such as most elements' outer s, or in no orbital, as between the atoms. Most metals' empty p shells aren't projected on, so their neighbours' counts and shares take in part of that weight.", "These states are calculated without spin–orbit coupling, which would split Sn 5p.", "The remaining notes are on the crystal's structure and ground state.", "r²SCAN can give a metal moments that are too large, or that the real one lacks, and can choose the wrong order."], "caution": "The crystal's structure or ground state is in some doubt; see the notes after the results.", "structure": {"cell": {"a": 9.31, "b": 5.734, "c": 4.813}, "sites": [["Ti", "2a", 0, 0, 0], ["Ti", "2e", 0.25, 0, 0.3976], ["Ti", "2f", 0.25, 0.5, 0.4072], ["Pd", "4h", 0, 0.2431, 0.5], ["Pd", "4k", 0.25, 0.2425, 0.8809], ["Sn", "2b", 0, 0.5, 0]], "relaxed_in": "r²SCAN", "starting_structure": "a calculated one from the Alexandria database"}, "values": {"filled_shells": {"Ti 3d": {"electrons_per_atom": 2.8, "centre_eV": -1.95, "lower_mark_eV": -4.9, "upper_mark_eV": -0.2}, "Pd 4d": {"electrons_per_atom": 9.3, "centre_eV": -3.88, "lower_mark_eV": -5.2, "upper_mark_eV": -2.3}, "Sn 5s": {"electrons_per_atom": 1.3, "centre_eV": -8.51, "lower_mark_eV": -9.7, "upper_mark_eV": -2.6}, "Sn 5p": {"electrons_per_atom": 3.1, "centre_eV": -3.85, "lower_mark_eV": -6.1, "upper_mark_eV": -0.9}}, "states_at_the_fermi_level_per_eV_per_atom": 0.82, "mean_states_per_eV_per_atom_in_ranges_from_the_fermi_level": {"−1.5 to 0 eV": 0.64, "−0.3 to 0 eV": 0.73, "0 to 0.3 eV": 0.84, "0 to 1.5 eV": 1.06}, "shares_at_the_fermi_level_percent": {"Ti 3d": 64, "Pd 4d": 18, "Sn 5p": 5, "the rest": 13}, "states_at_the_fermi_level_per_eV_per_atom_of_its_element": {"Ti 3d": 1.41, "Pd 4d": 0.29, "Sn 5s": 0.032, "Sn 5p": 0.32}}, "ground_state": {"method": "r²SCAN", "program": "our DFT code", "energy_above_hull_meV_per_atom": 89, "magnetic_order": "antiferromagnetic"}, "notes_on_the_results": {"notes": ["Within 1.5 eV of the Fermi level the density of states, per eV and atom and averaged over about 0.1 eV, is highest (1.38) at the upper end of that range. Within 1.5 eV of the Fermi level it is lowest (0.41) at −1.35 eV.", "The remaining notes are on the crystal's structure and ground state.", "In its magnetic order, a distortion shifts atoms by up to 0.04 Å, which is averaged out in the structure that is given."]}, "run_times": {"this_property": ["Our DFT code, r²SCAN single point with density of states (32 atoms, 100 k-points, 567-point k-mesh for the density of states, spin-polarised): 9.3 min on 16 vCPUs (Intel Xeon)."]}}